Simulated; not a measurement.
{"series": "Zr adatoms at steps of Cu", "what_changes": "the step", "about": "These values are gathered from the members' own records, and the series may have further members that aren't given here. A pair of members is compared in the methods that have both. The methods disagree on it if two put it in opposite orders, each by more than any stated margin, and it's otherwise too close to tell if one is within that margin. Signs are counted likewise. A percentage is null where the mean size is within the margin. Agreement between methods doesn't show that they're right.", "quantities": [{"quantity": "barrier for hopping along the step's foot, in eV", "methods_and_checks": ["Plane-wave PAW in the DFT code. Sites and paths were searched on a learned potential that was corrected to each member's first method, and were converged in every semilocal one, while any hybrid's values are single points. The steps lie only four to six rows apart, and wider terraces weren't tried. That, the slab's thinness and its k-mesh can each move a small value by a large part of itself. A barrier for hopping is the highest saddle on the lowest route that was found from the adatom's lowest site to a copy of it, less that site's energy. Against 5 measured barriers along steps, r²SCAN+rVV10's median error is 35% (0.27 eV), and against 10 measured Ehrlich–Schwoebel barriers it is 0.15 eV (120% of their mean size), with 0.68 eV the worst. PBEsol's are 39% and 136%, and RPBE's 30% and 98%. Always guessing the median measured value would err by 18% and 0.05 eV (44%), so both miss our marks. It was noticed afterwards that one measured descent probably counts from a trap at the step's brink. Counted so, r²SCAN+rVV10's median error falls to 0.10 eV (85%), which still misses. Real steps have kinks, at which descent can be easier."], "members": [{"member": "a B step (with a triangular microfacet) of Cu(111)", "note": "Its own record lists a doubt, and the adatom is only metastable on the surface.", "r²SCAN+rVV10": 0.208, "PBEsol": 0.198, "RPBE": 0.178}, {"member": "a close-packed step of Cu(100)", "note": "Its own record lists a doubt, and the adatom is only metastable on the surface.", "r²SCAN+rVV10": 0.288, "PBEsol": 0.299, "RPBE": 0.277}, {"member": "an A step (with a square microfacet) of Cu(111)", "note": "Its own record lists a doubt, and the adatom is only metastable on the surface.", "r²SCAN+rVV10": 0.188, "PBEsol": 0.208, "RPBE": 0.208}], "agreement": {"margin": 0.02, "all methods": {"on_each_member's_sign": {"agree": 3, "disagree": 0}, "on_each_pair's_order": {"agree": 2, "disagree": 0, "too_close_to_tell": 1}}, "PBEsol against r²SCAN+rVV10": {"on_each_member's_sign": {"agree": 3, "disagree": 0}, "on_each_pair's_order": {"agree": 2, "disagree": 0, "too_close_to_tell": 1}, "mean_difference": 0.007, "mean_absolute_difference_as_percent_of_the_mean_size": 6.0, "mean_absolute_difference_in_changes_between_members_as_percent_of_their_mean_size": 30.0}, "RPBE against r²SCAN+rVV10": {"on_each_member's_sign": {"agree": 3, "disagree": 0}, "on_each_pair's_order": {"agree": 2, "disagree": 0, "too_close_to_tell": 1}, "mean_difference": -0.007, "mean_absolute_difference_as_percent_of_the_mean_size": 8.9, "mean_absolute_difference_in_changes_between_members_as_percent_of_their_mean_size": 50.0}}}, {"quantity": "Ehrlich–Schwoebel barrier, by a hop, in eV", "methods_and_checks": ["Plane-wave PAW in the DFT code. Sites and paths were searched on a learned potential that was corrected to each member's first method, and were converged in every semilocal one, while any hybrid's values are single points. The steps lie only four to six rows apart, and wider terraces weren't tried. That, the slab's thinness and its k-mesh can each move a small value by a large part of itself. An Ehrlich–Schwoebel barrier is the descent's saddle less that of the terrace's hop. Against 5 measured barriers along steps, r²SCAN+rVV10's median error is 35% (0.27 eV), and against 10 measured Ehrlich–Schwoebel barriers it is 0.15 eV (120% of their mean size), with 0.68 eV the worst. PBEsol's are 39% and 136%, and RPBE's 30% and 98%. Always guessing the median measured value would err by 18% and 0.05 eV (44%), so both miss our marks. It was noticed afterwards that one measured descent probably counts from a trap at the step's brink. Counted so, r²SCAN+rVV10's median error falls to 0.10 eV (85%), which still misses. Real steps have kinks, at which descent can be easier."], "members": [{"member": "a B step (with a triangular microfacet) of Cu(111)", "note": "Its own record lists a doubt, and the adatom is only metastable on the surface.", "r²SCAN+rVV10": 0.962, "PBEsol": 1.123, "RPBE": 0.951}, {"member": "a close-packed step of Cu(100)", "note": "Its own record lists a doubt, and the adatom is only metastable on the surface.", "r²SCAN+rVV10": 0.928, "PBEsol": 1.127}, {"member": "an A step (with a square microfacet) of Cu(111)", "note": "Its own record lists a doubt, and the adatom is only metastable on the surface.", "r²SCAN+rVV10": 1.033, "PBEsol": 1.226, "RPBE": 1.022}], "agreement": {"margin": 0.02, "all methods": {"on_each_member's_sign": {"agree": 3, "disagree": 0}, "on_each_pair's_order": {"agree": 2, "disagree": 0, "too_close_to_tell": 1}}, "PBEsol against r²SCAN+rVV10": {"on_each_member's_sign": {"agree": 3, "disagree": 0}, "on_each_pair's_order": {"agree": 2, "disagree": 0, "too_close_to_tell": 1}, "mean_difference": 0.184, "mean_absolute_difference_as_percent_of_the_mean_size": 18.9, "mean_absolute_difference_in_changes_between_members_as_percent_of_their_mean_size": 36.2}, "RPBE against r²SCAN+rVV10": {"on_each_member's_sign": {"agree": 2, "disagree": 0}, "on_each_pair's_order": {"agree": 1, "disagree": 0}, "mean_difference": -0.011, "mean_absolute_difference_as_percent_of_the_mean_size": 1.1, "mean_absolute_difference_in_changes_between_members_as_percent_of_their_mean_size": 0.0}}}, {"quantity": "Ehrlich–Schwoebel barrier, by exchange, in eV", "methods_and_checks": ["Plane-wave PAW in the DFT code. Sites and paths were searched on a learned potential that was corrected to each member's first method, and were converged in every semilocal one, while any hybrid's values are single points. The steps lie only four to six rows apart, and wider terraces weren't tried. That, the slab's thinness and its k-mesh can each move a small value by a large part of itself. An Ehrlich–Schwoebel barrier is the descent's saddle less that of the terrace's hop. Against 5 measured barriers along steps, r²SCAN+rVV10's median error is 35% (0.27 eV), and against 10 measured Ehrlich–Schwoebel barriers it is 0.15 eV (120% of their mean size), with 0.68 eV the worst. PBEsol's are 39% and 136%, and RPBE's 30% and 98%. Always guessing the median measured value would err by 18% and 0.05 eV (44%), so both miss our marks. It was noticed afterwards that one measured descent probably counts from a trap at the step's brink. Counted so, r²SCAN+rVV10's median error falls to 0.10 eV (85%), which still misses. Real steps have kinks, at which descent can be easier."], "members": [{"member": "a B step (with a triangular microfacet) of Cu(111)", "note": "Its own record lists a doubt, and the adatom is only metastable on the surface.", "r²SCAN+rVV10": 0.05, "PBEsol": 0.012, "RPBE": -0.004}, {"member": "a close-packed step of Cu(100)", "note": "Its own record lists a doubt, and the adatom is only metastable on the surface.", "r²SCAN+rVV10": 0.032, "PBEsol": -0.059}, {"member": "an A step (with a square microfacet) of Cu(111)", "note": "Its own record lists a doubt, and the adatom is only metastable on the surface.", "r²SCAN+rVV10": 0.246, "PBEsol": 0.165, "RPBE": 0.088}], "agreement": {"margin": 0.02, "all methods": {"on_each_member's_sign": {"agree": 1, "disagree": 1, "too_close_to_tell": 1}, "on_each_pair's_order": {"agree": 2, "disagree": 0, "too_close_to_tell": 1}}, "PBEsol against r²SCAN+rVV10": {"on_each_member's_sign": {"agree": 1, "disagree": 1, "too_close_to_tell": 1}, "on_each_pair's_order": {"agree": 2, "disagree": 0, "too_close_to_tell": 1}, "mean_difference": -0.07, "mean_absolute_difference_as_percent_of_the_mean_size": 64.0, "mean_absolute_difference_in_changes_between_members_as_percent_of_their_mean_size": 24.8}, "RPBE against r²SCAN+rVV10": {"on_each_member's_sign": {"agree": 1, "disagree": 0, "too_close_to_tell": 1}, "on_each_pair's_order": {"agree": 1, "disagree": 0}, "mean_difference": -0.106, "mean_absolute_difference_as_percent_of_the_mean_size": 71.6, "mean_absolute_difference_in_changes_between_members_as_percent_of_their_mean_size": 53.1}}}, {"quantity": "energy at the step's foot, from the terrace, in eV", "methods_and_checks": ["Plane-wave PAW in the DFT code. Sites and paths were searched on a learned potential that was corrected to each member's first method, and were converged in every semilocal one, while any hybrid's values are single points. The steps lie only four to six rows apart, and wider terraces weren't tried. That, the slab's thinness and its k-mesh can each move a small value by a large part of itself. It is negative where the step's foot binds the adatom more strongly than the terrace does. It wasn't checked against measurements."], "members": [{"member": "a B step (with a triangular microfacet) of Cu(111)", "note": "Its own record lists a doubt, and the adatom is only metastable on the surface.", "r²SCAN+rVV10": -1.119, "PBEsol": -1.167, "RPBE": -1.001}, {"member": "a close-packed step of Cu(100)", "note": "Its own record lists a doubt, and the adatom is only metastable on the surface.", "r²SCAN+rVV10": -0.883, "PBEsol": -0.903, "RPBE": -0.787}, {"member": "an A step (with a square microfacet) of Cu(111)", "note": "Its own record lists a doubt, and the adatom is only metastable on the surface.", "r²SCAN+rVV10": -1.069, "PBEsol": -1.139, "RPBE": -0.974}], "agreement": {"margin": 0.02, "all methods": {"on_each_member's_sign": {"agree": 3, "disagree": 0}, "on_each_pair's_order": {"agree": 3, "disagree": 0}}, "PBEsol against r²SCAN+rVV10": {"on_each_member's_sign": {"agree": 3, "disagree": 0}, "on_each_pair's_order": {"agree": 3, "disagree": 0}, "mean_difference": -0.046, "mean_absolute_difference_as_percent_of_the_mean_size": 4.5, "mean_absolute_difference_in_changes_between_members_as_percent_of_their_mean_size": 21.2}, "RPBE against r²SCAN+rVV10": {"on_each_member's_sign": {"agree": 3, "disagree": 0}, "on_each_pair's_order": {"agree": 3, "disagree": 0}, "mean_difference": 0.103, "mean_absolute_difference_as_percent_of_the_mean_size": 10.1, "mean_absolute_difference_in_changes_between_members_as_percent_of_their_mean_size": 9.7}}}, {"quantity": "adsorption energy at the step's foot, in eV", "methods_and_checks": ["Plane-wave PAW in the DFT code. Sites and paths were searched on a learned potential that was corrected to each member's first method, and were converged in every semilocal one, while any hybrid's values are single points. The steps lie only four to six rows apart, and wider terraces weren't tried. That, the slab's thinness and its k-mesh can each move a small value by a large part of itself. An adsorption energy is from the clean slab and the free atom, and is negative where the atom binds. Against 26 measured adsorption energies of metal atoms, nearly all on metals, r²SCAN+rVV10's median error is 26% (0.53 eV; always guessing the measured median gives 15%), and it binds too strongly in 21. That misses our mark of 10%."], "members": [{"member": "a B step (with a triangular microfacet) of Cu(111)", "note": "Its own record lists a doubt, and the adatom is only metastable on the surface.", "r²SCAN+rVV10": -5.322, "PBEsol": -6.122, "RPBE": -4.743}, {"member": "a close-packed step of Cu(100)", "note": "Its own record lists a doubt, and the adatom is only metastable on the surface.", "r²SCAN+rVV10": -5.216, "PBEsol": -6.034, "RPBE": -4.633}, {"member": "an A step (with a square microfacet) of Cu(111)", "note": "Its own record lists a doubt, and the adatom is only metastable on the surface.", "r²SCAN+rVV10": -5.271, "PBEsol": -6.076, "RPBE": -4.673}], "agreement": {"margin": 0.02, "all methods": {"on_each_member's_sign": {"agree": 3, "disagree": 0}, "on_each_pair's_order": {"agree": 3, "disagree": 0}}, "PBEsol against r²SCAN+rVV10": {"on_each_member's_sign": {"agree": 3, "disagree": 0}, "on_each_pair's_order": {"agree": 3, "disagree": 0}, "mean_difference": -0.808, "mean_absolute_difference_as_percent_of_the_mean_size": 15.3, "mean_absolute_difference_in_changes_between_members_as_percent_of_their_mean_size": 17.0}, "RPBE against r²SCAN+rVV10": {"on_each_member's_sign": {"agree": 3, "disagree": 0}, "on_each_pair's_order": {"agree": 3, "disagree": 0}, "mean_difference": 0.587, "mean_absolute_difference_as_percent_of_the_mean_size": 11.1, "mean_absolute_difference_in_changes_between_members_as_percent_of_their_mean_size": 17.9}}}]}